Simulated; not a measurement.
{"material": "amorphous SiO₂/largely crystalline HfO₂ with an oxide layer of 75% Ce and 25% Al", "family": "dipole layers between amorphous silica and largely crystalline hafnia", "design": {"dopant": "Al", "codopant": "Ce", "share": 75}, "added_cations_1e14_per_cm2": {"Al": 1.81, "Ce": 5.44}, "method": "Learned potentials made this structure. NEP89 quenched the two films, and PET-MAD relaxed them, and then, with every mass set to 25 u, melted the middle of the stack at 5000 K, held it at 3200 K for 4.5 ps, cooled it to 1400 K in 9 ps and then to 100 K, and relaxed it. r²SCAN at 500 eV (PAW, Γ point, dipole correction) then relaxed it for up to 12 steps, towards 0.12 eV/Å. Atoms tagged 0 stayed where the potentials put them, and those tagged 2 moved as one body. The undoped stacks' and crystalline oxides' values were calculated beforehand in the DFT code, with the same PAW files. A threshold shift is the vacuum step of a blank, which is the same stack with a layer of HfO₂, less this stack's.", "check_against_measurements": "This method missed its check: for six elements, differences between mean shifts were 0.32 V off, where 0.25 was allowed and predicting no change gives 0.44. That supports a large change's direction, and not its size. The other quantities are unchecked. Measured with Al alone, in other stacks: +40 mV for each 10¹⁴/cm² (Suarez-Segovia et al., IEEE Electron Device Letters), and +0.12 V for 0.56 nm of its oxide (Zheng et al., IEEE Transactions on Electron Devices, 2022). No measured shift was compared for Ce.", "limits": "There is no silicon channel, gate metal or fixed charge, and the layer was put at the interface by hand. The potentials have no explicit long-range electrostatics. PET-MAD's energies favour large dipoles more than r²SCAN's do, so it probably exaggerates differences between layers. The slab's free faces can set its gap. The melt's height is fixed by an assumed volume for each oxide, which the added thickness mostly repeats.", "note": "This is one small glass. Its step scatters from glass to glass by 0.6 to 1.2 V, depending on the layer, so only the mean of many is a prediction. A state's shares are as the DFT code divides it among the atoms, and another division would give other shares.", "zero_of_the_shifts": "The blank only adds HfO₂ to HfO₂, which should shift nothing, yet its vacuum step lies 0.26 ± 0.05 V from that of the stack with no layer, for an unknown cause. So the zero of these shifts is unsure by about that much, and those from the blank were mostly more negative than the measured ones.", "threshold_shift_of_all_cells_V": {"mean": -0.369, "standard_error": 0.062, "cells": 121, "mean_from_the_stack_with_no_layer": -0.102}, "r2SCAN": {"vacuum_step_hafnia_less_silica_eV": -1.072, "slab_gap_eV": 0.892, "highest_filled_state_shares": {"O": 0.92, "Si": 0.0, "Hf": 0.01, "Ce": 0.03, "Al": 0.04}, "lowest_empty_state_shares": {"O": 0.03, "Si": 0.0, "Hf": 0.0, "Ce": 0.96, "Al": 0.0}, "threshold_shift_V": -0.03, "largest_force_left_eV_per_angstrom": 0.11, "dopants": {"Al": {"effective_coordination_number": 4.14, "oxygen_bond_angstrom": 1.786, "share_of_its_oxygens_on_Si": 0.25, "share_of_its_oxygens_on_Hf": 0.5}, "Ce": {"effective_coordination_number": 4.64, "oxygen_bond_angstrom": 2.216, "share_of_its_oxygens_on_Si": 0.5, "share_of_its_oxygens_on_Hf": 0.46}}, "Si_O_Si_bridges": 40, "oxygens_on_one_Si": 16, "O_O_bonds": 0}, "structure_from_the_learned_potentials": {"cell_angstrom": [10.5, 10.5, 29.0], "elements": "O Si O Si O O Si Si O Si O Si O O O O Si O O O O Si Si O O O Si O O O O O Si O O O O Si O O O O Si O O Si Si Si O O O Si O O Si O O O O O O Si Si O O O O O Si Si Si Si O O O O O Hf O Hf O Hf O O O O Hf O O O Hf O O O Hf Hf O O O O O Hf O O O Hf O O O O O Hf Hf Hf Hf Hf Hf O O Hf O O O O Hf Hf O Hf O O Hf O Hf O O O O Hf Hf Hf O O O O O O Ce O Ce O Ce Ce O O Ce Al O O Al O O O O O O Ce O", "tags": "11000111100000111010100001100110101010001001010000001100100111111111110012121112111122121221121111122122122212211212212221221212222211112212121111111111111111111111111", "positions_angstrom": [[4.144, 2.84, 12.062], [6.823, 4.198, 10.325], [5.775, 4.204, 5.402], [0.482, 7.724, 6.045], [7.397, 4.171, 7.412], [2.885, 3.535, 9.761], [5.426, 10.478, 10.257], [2.275, 3.976, 14.877], [9.596, 5.43, 15.579], [7.151, 4.893, 5.965], [1.87, 5.605, 8.281], [2.647, 4.184, 8.291], [4.549, 8.046, 6.303], [10.038, 4.964, 7.277], [7.04, 2.76, 9.515], [5.301, 4.694, 10.065], [5.06, 6.283, 9.738], [0.224, 9.252, 5.501], [7.962, 7.901, 9.777], [6.677, 8.81, 7.416], [7.277, 3.706, 11.783], [1.114, 0.074, 5.954], [10.056, 5.0, 5.646], [2.691, 8.866, 8.206], [0.391, 0.531, 7.322], [1.235, 3.747, 13.649], [3.478, 2.33, 10.675], [0.072, 7.45, 7.621], [1.223, 1.496, 5.172], [10.142, 6.195, 9.787], [8.3, 0.293, 13.08], [8.544, 4.627, 5.141], [3.214, 8.446, 9.704], [0.797, 4.043, 5.165], [2.145, 1.353, 10.852], [3.434, 2.932, 5.456], [6.875, 10.42, 9.458], [5.918, 7.465, 6.934], [4.088, 4.281, 7.556], [10.306, 6.548, 5.163], [5.36, 2.672, 20.0], [8.363, 1.619, 7.507], [0.286, 5.98, 8.301], [10.432, 2.485, 11.639], [2.669, 10.062, 6.007], [8.649, 6.542, 10.441], [9.507, 0.617, 8.129], [7.537, 9.067, 8.762], [5.611, 6.534, 8.226], [2.092, 7.518, 5.993], [8.942, 9.605, 8.234], [4.738, 3.371, 6.359], [0.128, 10.335, 11.469], [9.976, 1.334, 9.518], [7.131, 2.637, 7.896], [1.788, 3.089, 7.419], [7.816, 5.315, 9.783], [5.706, 2.26, 7.13], [6.842, 6.506, 5.997], [5.787, 7.0, 10.978], [4.669, 9.194, 9.683], [0.506, 1.223, 10.776], [6.846, 8.291, 15.615], [7.682, 3.702, 15.97], [4.59, 1.353, 9.978], [2.326, 5.555, 15.148], [3.544, 6.843, 9.765], [2.393, 8.91, 10.983], [5.014, 3.071, 13.465], [0.176, 2.567, 13.303], [1.808, 2.898, 5.781], [3.081, 8.616, 6.641], [3.349, 0.085, 15.01], [1.935, 8.972, 23.855], [5.36, 0.109, 20.153], [5.436, 8.97, 23.851], [8.112, 1.005, 15.856], [0.114, 6.633, 19.66], [7.762, 2.837, 18.329], [3.686, 2.572, 23.417], [0.214, 8.008, 17.901], [1.886, 3.984, 18.404], [9.01, 5.327, 20.232], [10.453, 2.986, 18.431], [3.688, 4.042, 22.026], [7.188, 4.04, 22.035], [3.605, 1.702, 16.333], [1.944, 6.529, 23.799], [1.833, 5.26, 20.195], [0.185, 4.044, 22.038], [7.185, 2.568, 23.422], [4.415, 8.155, 13.438], [7.825, 5.786, 17.941], [8.935, 6.528, 23.806], [3.56, 6.475, 19.673], [9.006, 4.358, 17.439], [0.875, 1.176, 13.732], [2.018, 0.103, 20.162], [1.971, 2.639, 19.992], [1.939, 3.72, 23.847], [7.19, 1.315, 21.835], [5.376, 9.506, 18.36], [3.694, 6.57, 21.841], [0.178, 1.318, 21.84], [6.794, 8.296, 18.924], [5.438, 5.159, 22.323], [0.183, 9.29, 22.041], [7.188, 6.568, 21.844], [5.454, 5.768, 20.122], [3.684, 9.29, 22.034], [8.934, 3.719, 23.855], [3.654, 8.687, 15.204], [0.319, 1.436, 19.677], [3.687, 7.821, 23.428], [1.967, 9.181, 18.53], [0.185, 7.823, 23.434], [8.936, 5.16, 22.331], [3.953, 8.329, 19.045], [5.437, 1.276, 23.787], [7.186, 7.82, 23.431], [3.684, 1.315, 21.835], [9.048, 7.912, 19.864], [7.188, 9.287, 22.037], [5.437, 6.526, 23.8], [6.976, 1.633, 19.761], [0.184, 2.572, 23.425], [3.127, 5.531, 18.028], [5.437, 10.404, 22.318], [0.188, 6.571, 21.849], [8.934, 8.971, 23.859], [1.934, 10.407, 22.324], [5.433, 3.718, 23.848], [7.337, 6.519, 19.695], [3.593, 0.204, 17.919], [3.713, 3.104, 14.558], [6.922, 0.398, 18.131], [1.934, 1.28, 23.792], [8.934, 10.407, 22.325], [3.712, 1.579, 19.719], [1.939, 5.16, 22.325], [1.908, 3.158, 16.234], [8.932, 1.277, 23.798], [3.514, 2.752, 18.063], [5.411, 8.455, 16.462], [6.57, 9.512, 14.545], [8.425, 6.656, 12.031], [1.739, 9.858, 12.853], [6.138, 1.874, 13.612], [8.855, 9.422, 18.265], [5.757, 4.472, 13.721], [6.341, 8.133, 12.608], [7.883, 4.828, 14.145], [2.496, 8.201, 16.779], [0.33, 5.44, 17.912], [7.958, 1.612, 11.727], [7.199, 0.65, 14.467], [8.194, 8.472, 16.453], [8.928, 0.536, 20.089], [7.169, 2.11, 16.781], [1.764, 7.779, 19.931], [9.146, 2.965, 13.652], [6.927, 7.009, 14.617], [5.496, 1.836, 16.312], [0.388, 0.058, 18.206], [1.692, 8.358, 14.314], [0.803, 6.823, 16.044], [5.921, 10.308, 11.769]]}, "structure_after_r2SCAN": {"cell_angstrom": [10.5, 10.5, 29.0], "elements": "O Si O Si O O Si Si O Si O Si O O O O Si O O O O Si Si O O O Si O O O O O Si O O O O Si O O O O Si O O Si Si Si O O O Si O O Si O O O O O O Si Si O O O O O Si Si Si Si O O O O O Hf O Hf O Hf O O O O Hf O O O Hf O O O Hf Hf O O O O O Hf O O O Hf O O O O O Hf Hf Hf Hf Hf Hf O O Hf O O O O Hf Hf O Hf O O Hf O Hf O O O O Hf Hf Hf O O O O O O Ce O Ce O Ce Ce O O Ce Al O O Al O O O O O O Ce O", "tags": "11000111100000111010100001100110101010001001010000001100100111111111110012121112111122121221121111122122122212211212212221221212222211112212121111111111111111111111111", "positions_angstrom": [[4.031, 2.682, 12.15], [6.779, 4.107, 10.415], [5.775, 4.204, 5.402], [0.482, 7.724, 6.045], [7.397, 4.171, 7.412], [2.886, 3.494, 9.765], [5.36, 10.409, 10.288], [2.088, 3.506, 15.028], [9.372, 4.934, 15.909], [7.151, 4.893, 5.965], [1.87, 5.605, 8.281], [2.647, 4.184, 8.291], [4.549, 8.046, 6.303], [10.038, 4.964, 7.277], [7.022, 2.727, 9.522], [5.308, 4.682, 10.072], [5.073, 6.269, 9.735], [0.224, 9.252, 5.501], [7.929, 7.767, 9.586], [6.677, 8.81, 7.416], [7.027, 3.508, 11.893], [1.114, 0.074, 5.954], [10.056, 5.0, 5.646], [2.691, 8.866, 8.206], [0.391, 0.531, 7.322], [0.998, 3.301, 13.845], [3.367, 2.258, 10.716], [0.072, 7.45, 7.621], [1.223, 1.496, 5.172], [10.14, 6.19, 9.786], [8.144, 0.06, 13.164], [8.544, 4.627, 5.141], [3.181, 8.389, 9.697], [0.797, 4.043, 5.165], [1.987, 1.364, 10.904], [3.434, 2.932, 5.456], [6.845, 10.364, 9.529], [5.918, 7.465, 6.934], [4.088, 4.281, 7.556], [10.306, 6.548, 5.163], [5.102, 2.134, 20.233], [8.363, 1.619, 7.507], [0.286, 5.98, 8.301], [10.168, 2.205, 11.818], [2.669, 10.062, 6.007], [8.654, 6.566, 10.436], [9.507, 0.617, 8.129], [7.537, 9.067, 8.762], [5.611, 6.534, 8.226], [2.092, 7.518, 5.993], [8.942, 9.605, 8.234], [4.738, 3.371, 6.359], [0.005, 10.151, 11.35], [9.952, 1.351, 9.511], [7.131, 2.637, 7.896], [1.788, 3.089, 7.419], [7.882, 5.189, 10.054], [5.706, 2.26, 7.13], [6.842, 6.506, 5.997], [5.814, 6.994, 10.964], [4.634, 9.128, 9.702], [0.374, 1.116, 10.819], [6.664, 7.957, 15.721], [7.403, 3.221, 16.31], [4.492, 1.272, 10.032], [2.186, 5.09, 15.265], [3.544, 6.794, 9.771], [2.335, 8.821, 10.973], [4.815, 2.76, 13.615], [-0.106, 2.174, 13.48], [1.808, 2.898, 5.781], [3.081, 8.616, 6.641], [3.14, -0.33, 15.196], [1.674, 8.42, 24.067], [5.113, -0.435, 20.327], [5.174, 8.418, 24.063], [7.958, 0.648, 16.046], [-0.128, 6.132, 19.926], [7.524, 2.322, 18.633], [3.425, 2.021, 23.63], [0.018, 7.477, 18.149], [1.608, 3.456, 18.661], [8.74, 4.79, 20.398], [10.225, 2.444, 18.654], [3.427, 3.49, 22.239], [6.927, 3.489, 22.248], [3.387, 1.247, 16.533], [1.683, 5.977, 24.012], [1.597, 4.727, 20.411], [-0.076, 3.493, 22.251], [6.924, 2.016, 23.634], [4.432, 7.893, 13.562], [7.5, 5.319, 18.145], [8.674, 5.976, 24.019], [3.288, 5.978, 19.865], [8.718, 3.863, 17.811], [0.537, 0.737, 13.834], [1.77, -0.433, 20.364], [1.713, 2.105, 20.239], [1.678, 3.169, 24.059], [6.929, 0.764, 22.048], [5.126, 9.013, 18.491], [3.433, 6.018, 22.053], [-0.083, 0.767, 22.053], [6.54, 7.82, 19.11], [5.177, 4.607, 22.536], [-0.078, 8.738, 22.254], [6.928, 6.016, 22.057], [5.176, 5.276, 20.3], [3.423, 8.738, 22.247], [8.673, 3.167, 24.067], [3.415, 8.273, 15.237], [0.074, 0.891, 19.907], [3.426, 7.269, 23.64], [1.743, 8.672, 18.724], [-0.076, 7.272, 23.647], [8.675, 4.608, 22.543], [3.714, 7.797, 19.148], [5.176, 0.724, 23.999], [6.925, 7.268, 23.644], [3.424, 0.763, 22.048], [8.789, 7.392, 20.097], [6.927, 8.736, 22.249], [5.176, 5.974, 24.013], [6.703, 1.079, 20.007], [-0.077, 2.02, 23.637], [2.695, 5.141, 18.173], [5.176, 9.852, 22.53], [-0.073, 6.019, 22.062], [8.673, 8.42, 24.071], [1.673, 9.856, 22.536], [5.172, 3.166, 24.06], [7.053, 6.04, 19.906], [3.344, -0.271, 18.117], [3.5, 2.628, 14.674], [6.673, -0.067, 18.283], [1.673, 0.728, 24.004], [8.673, 9.856, 22.537], [3.454, 1.057, 19.938], [1.678, 4.609, 22.537], [1.715, 2.715, 16.396], [8.671, 0.725, 24.01], [3.248, 2.276, 18.297], [5.209, 8.094, 16.527], [6.53, 9.225, 14.69], [8.47, 6.968, 11.981], [1.37, 9.442, 12.861], [5.988, 1.6, 13.767], [8.627, 8.895, 18.494], [5.52, 4.146, 14.015], [6.37, 7.982, 12.694], [7.608, 4.422, 14.614], [2.243, 7.79, 16.874], [0.037, 4.912, 18.212], [7.705, 1.438, 11.868], [7.102, 0.38, 14.612], [7.955, 8.068, 16.654], [8.674, -0.009, 20.292], [6.93, 1.548, 17.09], [1.547, 7.281, 20.162], [8.876, 2.613, 13.849], [6.829, 6.7, 14.698], [5.269, 1.374, 16.528], [0.146, -0.464, 18.421], [1.588, 7.947, 14.28], [0.723, 6.212, 16.42], [5.841, 10.246, 11.806]]}, "run_times": ["melt and quench of 2 cells with the learned potential PET-MAD, 64 runs (167 atoms): 2,063 to 5,557 s each on 4 vCPUs (AMD EPYC, Intel Xeon).", "r²SCAN relaxation, 128 runs (167 atoms): 404 to 10,695 s each on 16 vCPUs (AMD EPYC, Intel Xeon).", "HSE06 single point, 3 runs (167 atoms): 471 to 1,102 s each on 16 vCPUs (AMD EPYC, Intel Xeon)."]}